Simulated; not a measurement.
{"formula": "La9In3N2", "space_group": "P-3m1", "property": "Bader charges", "method": {"name": "r²SCAN, with Bader's analysis of the density", "program": "our DFT code", "known_error": "In our tests on over 100 crystals, our DFT code's and VASP's mean charges of an element differed by 0.01 e in the median, and by about 0.3 e at most, in perchlorates, where our DFT code's match a calculation with all the electrons."}, "notes": ["Sites are numbered by element in the order of the structure's list, and are given only where an element's atoms differ by 0.05 e or more.", "A Bader charge is not an oxidation state: in a salt it's usually smaller, and in an alloy it also counts how the atoms share the space.", "Our own script averages the atoms' charges, and gives any maximum of the density on a bond between two like atoms of a non-metal or metalloid to those atoms."], "caution": "Some of these results are doubtful; see the notes after them.", "structure": {"cell": {"a": 7.26, "c": 8.89}, "sites": [["La", "3e", 0.5, 0, 0], ["La", "6i", 0.1718, 0.8282, 0.3278], ["In", "1a", 0, 0, 0], ["In", "2d", "1/3", "2/3", 0.6662], ["N", "2d", "1/3", "2/3", 0.1715]], "relaxed_in": "r²SCAN", "starting_structure": "a calculated one from the Alexandria database"}, "values": {"mean_charges_e": null}, "ground_state": {"method": "r²SCAN", "program": "our DFT code", "energy_above_hull_meV_per_atom": 34, "magnetic_order": "ferromagnetic", "kind_of_order_is_decided_in_this_method": false}, "notes_on_the_results": {"notes": ["A run for this analysis departs from the ground state's: a moment differs by 1.62 μB. So one of the two isn't converged, or they are in different states. For that reason its figures, which follow, don't count as the crystal's values.", "Bader charges, in e, as each element's mean: La +1.08, In −1.89 and N −1.83.", "The density has maxima away from the nuclei, whose 0.37 electrons per formula unit belong to no atom.", "Where an element's atoms differ, their charges by site are: La1 +1.18 and La2 +1.03.", "The atoms' regions have mean volumes, in Å³, of: La 26.9, In 44.0 and N 14.2.", "The remaining notes are on the crystal's structure and ground state.", "The magnetic order is undecided, since a rougher run with opposed spins, which are slight within the atomic spheres, ended near or below parallel spins and wasn't followed up. DFT often gives a metal weak moments that the real one lacks, so this one's may not be real."]}, "run_times": {"this_property": ["Our DFT code, r²SCAN single point with Bader charges, 2 runs (14 atoms, 288 k-points, spin-polarised): 63 to 85 s each on 16 vCPUs (AMD EPYC)."]}}